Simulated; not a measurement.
{"formula": "HfZrAg4", "space_group": "P4/mmm", "property": "a calculation that gave no result", "of": {"calculation": "magnetocrystalline anisotropy", "settings": {"functional": "r2SCAN", "self-consistent": false}}, "method": {"name": "magnetocrystalline anisotropy, for the crystal as relaxed in r²SCAN", "program": "dft"}, "caution": "The crystal's structure or ground state is in some doubt; see the notes after the results.", "structure": {"cell": {"a": 3.519, "c": 9.035}, "sites": [["Hf", "1a", 0, 0, 0], ["Zr", "1d", 0.5, 0.5, 0.5], ["Ag", "2g", 0, 0, 0.3247], ["Ag", "2h", 0.5, 0.5, 0.1689]], "relaxed_in": "r²SCAN", "starting_structure": "a calculated one from the Open Quantum Materials Database"}, "ground_state": {"method": "r²SCAN", "program": "dft", "energy_above_hull_meV_per_atom": 62, "magnetic_order": "ferrimagnetic", "kind_of_order_is_decided_in_this_method": false}, "notes_on_the_results": {"notes": ["The anisotropy is not settled, since the spins' response to spin–orbit coupling could not be solved.", "The remaining notes are on the crystal's structure and ground state.", "The magnetic order is undecided, since the lowest states are too close to rank with confidence. DFT often gives a metal weak moments that the real one lacks, so this one's may not be real."]}, "run_times": {"this_calculation": ["r²SCAN single point with force-theorem magnetic anisotropy, stopped by an error (6 atoms, 432 k-points, spin-polarised): 29 s on 16 vCPUs (AMD EPYC)."]}}